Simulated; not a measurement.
{"formula": "SrRuZnP", "space_group": "P4/nmm", "property": "plasma frequency and Fermi velocity", "method": {"name": "r²SCAN", "program": "The DFT code and BoltzTraP2 26.3.1", "known_error": "In our tests on 28 metals, its plasma frequencies missed the measured ones by 13% in the median and were mostly too high, most of all in the magnets Fe and FeSn, at 1.7 and 2.6 times the measured."}, "notes": ["BoltzTraP2 interpolated the bands from 702 irreducible k-points. The sums over the Fermi surface are at 300 K, without spin–orbit coupling. The plasma frequency is Drude's, unscreened. All electrons are taken to have one mean free path λ, which isn't calculated. Correlations that make electrons heavier are left out."], "structure": {"origin_choice": 2, "cell": {"a": 3.967, "c": 11.235}, "sites": [["Sr", "2c", 0.25, 0.25, 0.2463], ["Ru", "2a", 0.75, 0.25, 0], ["Zn", "2b", 0.75, 0.25, 0.5], ["P", "2c", 0.25, 0.25, 0.8935]], "relaxed_in": "r²SCAN", "starting_structure": "a calculated one from the Alexandria database"}, "values": {"plasma_frequency_eV": 4.25, "rms_fermi_velocity_1e5_m_per_s": 5.6, "resistivity_times_mean_free_path_1e-16_ohm_m2": 17.4, "lowest_plasma_frequency_eV": 1.53, "highest_plasma_frequency_eV": 5.1, "resistivity_times_mean_free_path_along_best_axis_1e-16_ohm_m2": 12.3, "resistivity_times_mean_free_path_along_worst_axis_1e-16_ohm_m2": 104}, "ground_state": {"method": "r²SCAN", "program": "dft", "energy_above_hull_meV_per_atom": 105, "magnetic_order": "none"}, "notes_on_the_results": {"notes": ["The plasma frequency is 5.10 eV in the ab plane and 1.53 along c, with a root mean square of 4.25. On their own k-mesh, these sums have 0.49 states per eV and atom at the Fermi level.", "The resistivity times λ is 12.3 × 10⁻¹⁶ Ω m² in the ab plane and 104 along c, with a harmonic mean of 17.4."]}, "run_times": {"this_property": ["r²SCAN single point with band energies, 2 runs (8 atoms, 256 k-points): 17 s (bands at 56 k-points) and 18 s (bands at 126 k-points) on 4 vCPUs (AMD EPYC).", "r²SCAN single point with band energies, 5 runs (8 atoms, 256 k-points): from 9 s (bands at 300 k-points) to 14 s (bands at 320 k-points) on 16 vCPUs (AMD EPYC), summing to 59 s.", "BoltzTraP2, band interpolation and Boltzmann transport, 4 runs (8 atoms, 8 bands): from 6 s (126 irreducible k-points) to 12 s (56 irreducible k-points) on 4 vCPUs, summing to 39 s.", "Together these used 21 vCPU-minutes."]}}